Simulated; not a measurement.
{"formula": "FeNiAl5", "space_group": "Amm2", "property": "electric field gradients and quadrupole couplings", "method": {"name": "r²SCAN", "program": "our DFT code", "known_error": "In our tests on 74 crystals, 83 quadrupole couplings of various elements lay typically 10% from the measured ones, and within 25% four times in five, though small ones can be far off."}, "notes": ["The gradients are for atoms at rest. Vzz is the tensor's principal value of largest size. A coupling is the size of eQVzz/h, for the isotope's tabulated quadrupole moment Q (Stone, IAEA, INDC(NDS)-0833, 2021). A site's number counts its element's sites in the structure's order.", "The remaining notes are on the crystal's structure and ground state.", "r²SCAN puts the magnetic metals Cr, Fe and Co too low in energy beside many of their compounds, so one that has been made can seem unstable, most of all where that element is among its competing phases."], "caution": "Some of these results are doubtful; see the notes after them.", "values": {"sites": {"Fe1": {"Vzz_1e21_V_per_m2": 0.54, "asymmetry": 0.66}, "Fe2": {"Vzz_1e21_V_per_m2": -1.65, "asymmetry": 0.31}, "Fe3": {"Vzz_1e21_V_per_m2": 1.17, "asymmetry": 0.4}, "Ni1": {"Vzz_1e21_V_per_m2": -0.42, "asymmetry": 0.15, "isotope": "61Ni", "quadrupole_coupling_size_MHz": 1.65, "highest_NQR_line_MHz": 0.829}, "Ni2": {"Vzz_1e21_V_per_m2": -2.36, "asymmetry": 0.21, "isotope": "61Ni", "quadrupole_coupling_size_MHz": 9.24, "highest_NQR_line_MHz": 4.65}, "Ni3": {"Vzz_1e21_V_per_m2": -1.32, "asymmetry": 0.69, "isotope": "61Ni", "quadrupole_coupling_size_MHz": 5.15, "highest_NQR_line_MHz": 2.77}, "Al1": {"Vzz_1e21_V_per_m2": -4.28, "asymmetry": 0.63, "Vzz_axis": "along b (towards a neighbouring Fe)", "isotope": "27Al", "quadrupole_coupling_size_MHz": 15.2, "highest_NQR_line_MHz": 4.27}, "Al2": {"Vzz_1e21_V_per_m2": 2.17, "asymmetry": 0.86, "Vzz_axis": "along a", "isotope": "27Al", "quadrupole_coupling_size_MHz": 7.68, "highest_NQR_line_MHz": 2.08}, "Al3": {"Vzz_1e21_V_per_m2": -2.63, "asymmetry": 0.36, "Vzz_axis": "towards a neighbouring Fe", "isotope": "27Al", "quadrupole_coupling_size_MHz": 9.32, "highest_NQR_line_MHz": 2.73}, "Al4": {"Vzz_1e21_V_per_m2": -1.83, "asymmetry": 0.36, "Vzz_axis": "at 37° to its shortest bond (to Fe)", "isotope": "27Al", "quadrupole_coupling_size_MHz": 6.5, "highest_NQR_line_MHz": 1.9}, "Al5": {"Vzz_1e21_V_per_m2": -3.2, "asymmetry": 0.09, "Vzz_axis": "towards a neighbouring Fe", "isotope": "27Al", "quadrupole_coupling_size_MHz": 11.3, "highest_NQR_line_MHz": 3.4}, "Al6": {"Vzz_1e21_V_per_m2": 3.17, "asymmetry": 0.96, "Vzz_axis": "along a", "isotope": "27Al", "quadrupole_coupling_size_MHz": 11.2, "highest_NQR_line_MHz": 2.99}, "Al7": {"Vzz_1e21_V_per_m2": 2.66, "asymmetry": 0.91, "Vzz_axis": "along a", "isotope": "27Al", "quadrupole_coupling_size_MHz": 9.41, "highest_NQR_line_MHz": 2.52}, "Al8": {"Vzz_1e21_V_per_m2": -3.01, "asymmetry": 0.38, "Vzz_axis": "towards a neighbouring Fe", "isotope": "27Al", "quadrupole_coupling_size_MHz": 10.7, "highest_NQR_line_MHz": 3.11}, "Al9": {"Vzz_1e21_V_per_m2": -4.22, "asymmetry": 0.1, "Vzz_axis": "towards a neighbouring Fe", "isotope": "27Al", "quadrupole_coupling_size_MHz": 15.0, "highest_NQR_line_MHz": 4.48}}}, "structure": {"cell": {"a": 7.598, "b": 7.631, "c": 13.252}, "sites": [["Fe", "2a", 0, 0, 0], ["Fe", "2b", 0.5, 0, 0.3331], ["Fe", "4d", 0, 0.1907, 0.7305], ["Ni", "2a", 0, 0, 0.5417], ["Ni", "2b", 0.5, 0, 0.7949], ["Ni", "4e", 0.5, 0.1864, 0.6037], ["Al", "2a", 0, 0, 0.1993], ["Al", "2b", 0.5, 0, 0.1395], ["Al", "4c", 0.1852, 0, 0.8598], ["Al", "4c", 0.2468, 0, 0.6684], ["Al", "4c", 0.3084, 0, 0.4721], ["Al", "4d", 0, 0.2088, 0.4033], ["Al", "4e", 0.5, 0.2074, 0.9318], ["Al", "8f", 0.1898, 0.2049, 0.0718], ["Al", "8f", 0.3021, 0.2045, 0.2665]], "relaxed_in": "r²SCAN", "starting_structure": "a calculated one from the Materials Project"}, "ground_state": {"method": "r²SCAN", "program": "our DFT code", "energy_above_hull_meV_per_atom": 44, "magnetic_order": "none"}, "notes_on_the_results": {"notes": ["By Löwdin's projections, Al1's p orbital along the axis of Vzz holds 0.82 electrons, and the two across it 0.64 each on average; Al5's p orbital along the axis of Vzz holds 0.83 electrons, and the two across it 0.73 each on average; Al9's p orbital along the axis of Vzz holds 0.84 electrons, and the two across it 0.69 each on average. These counts move charge from anions to cations, so they compare only between sites with like neighbours, and to about 0.03 electron. In our tests an imbalance of under 0.2 electron followed the gradient poorly.", "The gradient at Ni1, Ni2 and Ni3 is less sure than the known error says. In our repeats of gradients over 0.3 × 10²¹ V/m² that passed our other checks, our DFT code's and VASP's sizes differed by over a quarter at 17 of 48 sites of Ni and 12 of 44 of Ir, against 4% of all others.", "At Fe1, Fe2, Fe3, Ni1, Ni2 and Ni3, a coarser mesh of k-points may change the gradient by up to a quarter, or by 0.04 × 10²¹ V/m² where it is small.", "Where the asymmetry is near 1, Vzz's sign and axis say little."]}, "run_times": {"this_property": ["Our DFT code, r²SCAN single point with electric field gradients, 2 runs (28 atoms): 38 s (256 k-points) and 53 s (128 k-points) on 16 vCPUs.", "Our DFT code, r²SCAN single point (28 atoms, 240 k-points): 42 s on 16 vCPUs (AMD EPYC).", "Together these used 35 vCPU-minutes."]}}